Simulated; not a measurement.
{"step": "HfBr* + H* → Hf* + HBr*", "face": "HfSi(210)", "about": "Part of a network of reactions for the thermal atomic layer deposition of HfSi on itself. The slab was cut from the crystal at rev-vdW-DF2's lattice (a = 6.878, b = 3.778, c = 5.234 Å), and is 6.0 Å thick, with its lowest 42% of atoms held and Si outermost. In rev-vdW-DF2 it had the lowest surface energy of 39 endings of 9 low-index faces that aren't polar, each in its smallest cell, at chemical potentials midway between those of the film's equilibria with its two neighbouring solids. In rev-vdW-DF2's tests of this slab with Cl, CO and an adatom, a finer k-mesh than the energies' moved an energy of adsorption by up to 0.004 eV (0.2%), a wider cell (where the site was the same) by 0.009 eV (0.5%), and more held layers by 0.07 eV (4.1%), where the percentages are of those energies' mean size.", "method": "Plane-wave PAW DFT in our DFT code. rev-vdW-DF2 made the structures and vibrations, from starts that learned potentials proposed, and r²SCAN+rVV10, optB88-vdW and RPBE are single points on those structures. optB88-vdW is close kin to rev-vdW-DF2, so their agreement shows little, and RPBE has no dispersion, so it binds large fragments too weakly. A star marks what is adsorbed. Each fragment is alone in its cell on a clean face, where a film that grows is crowded and rough. Energies are electronic, with no zero-point energy unless they say so. The slab is Hf24Si24, with its lowest 20 atoms held, in a cell of 1.07 nm² by 22.5 Å, with a dipole correction. Its k-mesh is 2×2 shifted for structures and 3×3 for energies, which are extrapolated from a Gaussian smearing of 0.2 eV. Each energy had a search for lower electronic states. rev-vdW-DF2's also tested for a magnet, and the other methods have spin only where it found one. Wavenumbers are with the slab held still, so by the reduced mass the stretch of a bond to one of its atoms is too low, by up to about half where that atom is much the lighter. Reactants and products are each at their lowest found, and apart, from runs that aren't among those timed here. Atoms count as bonded within 1.22 times the sum of their covalent radii plus 0.1 Å, and hollows of different stacking aren't told apart.", "search": "The learned potential PET-MAD began 36 scans and 80 guesses with the bonds half made, and refined the lowest. DFT tried 1 of the lowest paths, and a lower one may exist. Moves between sites and conformers are taken to be faster than the step. One calculator jumped between all these structures, which is the likely cause of any warning on its trajectory's energy.", "known_errors": ["Against 15 barriers of small molecules on Ru, Rh, Ir and NiAl, derived from measurements (three are those of functionals that match molecular beams, one of them RPBE), the mean absolute error was 0.41 eV (46% of the mean size) in rev-vdW-DF2, 0.50 (55%) in r²SCAN+rVV10, 0.35 (39%) in optB88-vdW and 0.16 (18%) in RPBE. On average rev-vdW-DF2 put the 7 from the gas 0.56 eV (77%) too low, the 5 splittings on the surface 0.29 eV (31%) too low and the 3 recombinations 0.28 eV (22%) too high. In rev-vdW-DF2, 29 differences between them of over 0.2 eV (0.87 on average) were 58% off, and 86% had the right sign. So rev-vdW-DF2 missed our pass mark (0.2 eV and 25%, with differences under 50% off and 85% right in sign). RPBE met it. Trends between faces are barely tested. No measured case had a halogen, a precursor or a large ligand, or was on Mo or a silicide.", "In all 26 whole reactions that were checked against tabulated enthalpies (of metal halides, carbonyls and RuO₄), all four methods put the way from the gaseous precursor to the film too far uphill, by a mean 1.6 to 1.9 eV a molecule (47% to 57% of the mean size). Their spread doesn't show this error, and how it's shared among the steps is unknown.", "A random 162 steps were searched again on PET-MAD alone, about three times as hard and from another seed. In rev-vdW-DF2 its top was over 0.1 eV lower (about 14% of a typical barrier) in 24, and that much higher in 11. Only 10 of the lower ones were converged saddles that lead to the products, and those were at most 0.5 eV lower.", "As a test of the program alone, VASP made r²SCAN+rVV10 single points on the same structures for 1099 steps of smaller fragments without spin. Its barriers differed from our DFT code's by a mean 0.004 eV (0.6% of their mean size), and by at most 0.03."], "outcome": "On the lowest proposed path DFT found no saddle, and its products relaxed straight back to the reactants. The path may rise further, so the barrier is a lower bound for it. The top is no stationary point: DFT relaxed it with its reacting coordinates held where PET-MAD's path was highest, and with springs on any other bond within the adsorbate that was about to part.", "top_above_the_reactants_eV": {"rev-vdW-DF2": 2.65, "r²SCAN+rVV10": 2.9, "optB88-vdW": 2.66, "RPBE": 2.46, "range": "0.44 eV, 16% of their mean size (0.25 eV without RPBE)"}, "reaction_energy_eV": {"rev-vdW-DF2": 2.43, "r²SCAN+rVV10": 2.67, "optB88-vdW": 2.45, "RPBE": 2.35, "range": "0.32 eV, 13% of their mean size (0.24 eV without RPBE)", "signs": "agree"}, "rates": {"about": "By transition-state theory, at kT/h over the highest in free energy of the top and the two sides, with no tunnelling, diffusion or count of equivalent paths. Where two fragments meet, a constant is per site, and is to be multiplied by both coverages. The adsorbate's atoms vibrate harmonically on a rigid slab, with imaginary modes and those under 50 cm⁻¹ raised to that, which understates the entropy of what is loosely bound.", "forward": {"rev-vdW-DF2_zero_point_change_to_the_top_eV": -0.04, "rev-vdW-DF2_prefactor_over_the_top_at_300_°C_per_s": "1.1e+14", "log10_rate_constant_per_s": {"r²SCAN+rVV10": [-16.5, -11.1, -7.3], "optB88-vdW": [-14.0, -9.0, -5.5], "RPBE": [-11.8, -7.3, -4.0], "range_without_RPBE": [2.6, 2.2, 1.9]}}, "backward": {"rev-vdW-DF2_zero_point_change_to_the_top_eV": -0.04, "rev-vdW-DF2_prefactor_over_the_top_at_300_°C_per_s": "1.9e+13", "log10_rate_constant_per_s": {"rev-vdW-DF2": [11.4, 11.8, 12.0], "r²SCAN+rVV10": [11.3, 11.7, 12.0], "optB88-vdW": [11.5, 11.9, 12.1], "RPBE": [12.5, 12.7, 12.8], "range": [1.2, 1.0, 0.8], "range_without_RPBE": [0.2, 0.2, 0.1]}}}, "in_rev-vdW-DF2": {"apart": {"HfBr*": "Hf to 4 Hf and 2 Si; Br to 1 Hf", "H*": "H to 2 Hf", "Hf*": "Hf to 4 Hf and 2 Si", "HBr*": "Br to 1 Hf"}, "along_the_path": {"before": {"eV_against_the_top_on_the_structures_mesh": -2.33, "parting_Hf1–Br2_Å": 2.6, "forming_Br2–H3_Å": 3.01, "bonded": "Hf to 4 Hf and 2 Si; Br to 1 Hf; H to 2 Hf and 1 Si"}, "top": {"eV_against_the_top_on_the_structures_mesh": 0.0, "parting_Hf1–Br2_Å": 4.88, "forming_Br2–H3_Å": 1.45, "bonded": "Hf to 4 Hf and 2 Si"}}, "at_the_top": {"bonds_to_the_slab_Å": {"Hf1–Si(s)": [2.49, 2.78], "Hf1–Hf(s)": [3.07, 3.08, 3.19, 3.67]}, "own_bonds_Å": {"Br2–H3": 1.45}, "bader_charge_e": 0.33, "bader_charges_e": {"Hf1": 0.49, "Br2": -0.25, "H3": 0.09}, "work_function_eV": {"clean": 4.4, "with_it": 4.03}, "d_band_centre_of_the_bonded_atoms_when_clean_eV": 1.42, "largest_move_of_a_slab_atom_Å": 0.44, "wavenumbers_cm-1": "243i 82i 37 42 53 76 146 155 2118", "structure_Å": "Hf1 0.00 0.00 1.32; Br2 3.22 -3.28 2.97; H3 3.49 -2.53 1.76; Si(s) -0.33 -0.09 -1.14; Hf(s) -2.97 -0.03 -0.84; Hf(s) 2.07 1.11 -0.83; Hf(s) -0.83 2.42 -0.39; Hf(s) 1.50 -2.07 -0.39; Si(s) -1.22 -2.16 0.07"}}, "run_times": ["a search for a fragment's poses with the learned potential PET-MAD (50 atoms): 112 s on 16 vCPUs (Intel Xeon).", "a search for a step's saddles with the learned potential PET-MAD (51 atoms): 681 s on 16 vCPUs (AMD EPYC).", "rev-vdW-DF2 search for a saddle and its ends in our DFT code, with the learned potential PET-MAD choosing the steps (51 atoms): 386 s on 16 vCPUs (AMD EPYC).", "rev-vdW-DF2 relaxation of a slab in our DFT code (48 atoms): 69 s on 16 vCPUs (Intel Xeon).", "rev-vdW-DF2 single point on a slab in our DFT code, with a search for lower electronic states, 3 runs (48 to 51 atoms): 25 to 248 s each on 16 vCPUs (AMD EPYC, Intel Xeon).", "r²SCAN+rVV10 single point on a slab in our DFT code, with a search for lower electronic states, 2 runs (48 to 51 atoms): 90 to 132 s each on 16 vCPUs (AMD EPYC).", "optB88-vdW single point on a slab in our DFT code, with a search for lower electronic states, 2 runs (48 to 51 atoms): 44 to 50 s each on 16 vCPUs (AMD EPYC, Intel Xeon).", "RPBE single point on a slab in our DFT code, with a search for lower electronic states, 2 runs (48 to 51 atoms): 24 to 39 s each on 16 vCPUs (AMD EPYC).", "rev-vdW-DF2 force constants of an adsorbate by finite differences in our DFT code (51 atoms): 259 s on 16 vCPUs (AMD EPYC)."]}